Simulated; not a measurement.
{"material": "amorphous SiO₂/largely crystalline HfO₂ with an oxide layer of 50% Ge and 50% La", "family": "dipole layers between amorphous silica and largely crystalline hafnia", "design": {"dopant": "Ge", "codopant": "La", "share": 50}, "added_cations_1e14_per_cm2": {"Ge": 3.63, "La": 3.63}, "method": "Learned potentials made this structure. NEP89 quenched the two films, and PET-MAD relaxed them, and then, with every mass set to 25 u, melted the middle of the stack at 5000 K, held it at 3200 K for 4.5 ps, cooled it to 1400 K in 9 ps and then to 100 K, and relaxed it. r²SCAN at 500 eV (PAW, Γ point, dipole correction) then relaxed it for up to 12 steps, towards 0.12 eV/Å. Atoms tagged 0 stayed where the potentials put them, and those tagged 2 moved as one body. The undoped stacks' and crystalline oxides' values were calculated beforehand in the DFT code, with the same PAW files. A threshold shift is the vacuum step of a blank, which is the same stack with a layer of HfO₂, less this stack's.", "check_against_measurements": "This method missed its check: for six elements, differences between mean shifts were 0.32 V off, where 0.25 was allowed and predicting no change gives 0.44. That supports a large change's direction, and not its size. The other quantities are unchecked. No measured shift was compared for Ge.", "limits": "There is no silicon channel, gate metal or fixed charge, and the layer was put at the interface by hand. The potentials have no explicit long-range electrostatics. PET-MAD's energies favour large dipoles more than r²SCAN's do, so it probably exaggerates differences between layers. The slab's free faces can set its gap. The melt's height is fixed by an assumed volume for each oxide, which the added thickness mostly repeats.", "note": "This is one small glass. Its step scatters from glass to glass by 0.6 to 1.2 V, depending on the layer, so only the mean of many is a prediction. A state's shares are as the DFT code divides it among the atoms, and another division would give other shares.", "zero_of_the_shifts": "The blank only adds HfO₂ to HfO₂, which should shift nothing, yet its vacuum step lies 0.26 ± 0.05 V from that of the stack with no layer, for an unknown cause. So the zero of these shifts is unsure by about that much, and those from the blank were mostly more negative than the measured ones.", "threshold_shift_of_all_cells_V": {"mean": -0.325, "standard_error": 0.071, "cells": 128, "mean_from_the_stack_with_no_layer": -0.06}, "r2SCAN": {"vacuum_step_hafnia_less_silica_eV": -1.095, "slab_gap_eV": 4.062, "highest_filled_state_shares": {"O": 0.95, "Si": 0.0, "Hf": 0.05, "Ge": 0.0, "La": 0.0}, "lowest_empty_state_shares": {"O": 0.61, "Si": 0.02, "Hf": 0.13, "Ge": 0.2, "La": 0.04}, "threshold_shift_V": 0.211, "largest_force_left_eV_per_angstrom": 0.108, "dopants": {"Ge": {"effective_coordination_number": 3.95, "oxygen_bond_angstrom": 1.75, "share_of_its_oxygens_on_Si": 0.31, "share_of_its_oxygens_on_Hf": 0.38}, "La": {"effective_coordination_number": 5.22, "oxygen_bond_angstrom": 2.397, "share_of_its_oxygens_on_Si": 0.2, "share_of_its_oxygens_on_Hf": 0.75}}, "Si_O_Si_bridges": 43, "oxygens_on_one_Si": 10, "O_O_bonds": 0}, "structure_from_the_learned_potentials": {"cell_angstrom": [10.5, 10.5, 29.0], "elements": "O Si O O O O Si O O O Si O O Si O O Si Si Si O O Si O O O Si Si O Si O O O Si O O Si Si O O Si O Si O Si O O O O Si Si O O Si O O Si O O Si O O O O O O O Si O O O Si O O O Hf O O O O O Hf O O Hf O O Hf O O O Hf O O O Hf O O O Hf O Hf O O O O O O O O O O O Hf O O Hf Hf Hf O O Hf O O Hf Hf Hf Hf Hf Hf Hf O O O Hf Hf Hf O O O O O O Hf O O O Ge O O O O O La Ge La O O Ge La O O Ge O O O La", "tags": "0100100010110011011101001011001101001001100010000001001000010111011011111122122211121122122121122121112221121222221121222221212221111111211112121111111111111111111111", "positions_angstrom": [[7.891, 5.193, 6.234], [9.263, 1.422, 10.424], [6.822, 0.282, 7.964], [1.609, 0.13, 7.914], [1.858, 1.508, 10.183], [0.536, 1.276, 5.792], [8.693, 3.921, 6.898], [8.406, 7.182, 7.935], [3.714, 8.975, 11.914], [0.491, 7.145, 7.827], [8.463, 5.008, 9.854], [7.878, 1.929, 9.751], [2.058, 3.404, 5.284], [9.74, 7.282, 8.874], [9.655, 6.122, 9.996], [7.142, 8.966, 9.819], [4.563, 2.6, 8.172], [2.539, 7.93, 11.427], [3.24, 5.002, 11.241], [6.972, 5.592, 9.746], [5.439, 8.671, 7.667], [8.537, 9.053, 10.677], [3.94, 5.146, 5.145], [1.858, 6.798, 5.554], [2.81, 5.251, 9.686], [4.308, 0.776, 5.844], [5.783, 6.049, 10.722], [1.229, 8.518, 12.146], [6.03, 9.64, 8.817], [7.02, 7.79, 5.761], [5.86, 10.418, 12.622], [3.686, 1.063, 11.883], [7.302, 1.797, 8.23], [9.739, 8.696, 9.612], [4.41, 7.724, 5.399], [0.564, 7.515, 6.231], [1.043, 2.322, 16.421], [9.622, 7.086, 5.603], [4.414, 2.258, 5.095], [3.105, 2.21, 10.893], [8.924, 0.046, 11.166], [1.221, 1.483, 8.716], [6.127, 2.892, 8.27], [3.434, 6.524, 5.881], [4.858, 4.835, 11.286], [3.928, 3.719, 7.218], [5.436, 10.142, 5.486], [4.317, 1.161, 7.435], [8.194, 6.815, 6.355], [3.628, 3.622, 5.629], [8.135, 2.38, 6.946], [6.257, 6.866, 12.018], [0.884, 2.815, 6.213], [3.536, 6.479, 7.491], [10.153, 1.36, 9.075], [1.424, 10.497, 6.292], [8.848, 4.271, 8.459], [2.868, 0.084, 5.556], [5.616, 8.594, 6.05], [8.914, 3.359, 13.982], [0.703, 9.109, 5.974], [0.237, 5.002, 12.758], [2.676, 3.548, 11.718], [4.975, 10.234, 9.937], [10.112, 3.799, 6.125], [4.072, 2.61, 9.69], [3.383, 6.653, 9.071], [1.507, 2.741, 7.729], [4.835, 6.944, 9.758], [8.626, 8.113, 11.949], [4.684, 10.249, 11.549], [2.479, 7.827, 9.788], [8.22, 0.876, 18.068], [6.202, 10.156, 16.403], [10.065, 0.59, 22.376], [8.318, 9.974, 22.089], [9.886, 8.314, 16.062], [6.566, 9.652, 23.9], [8.316, 7.25, 21.896], [8.313, 2.0, 21.889], [9.925, 4.739, 18.774], [2.516, 0.182, 20.122], [6.29, 6.774, 16.978], [4.814, 8.504, 23.478], [10.094, 0.739, 20.212], [6.72, 0.832, 20.138], [1.314, 8.506, 23.481], [1.314, 4.727, 22.091], [5.892, 2.336, 14.751], [4.814, 9.975, 22.086], [8.314, 3.251, 23.475], [3.036, 7.42, 20.138], [8.315, 4.725, 22.089], [7.861, 6.851, 14.398], [8.45, 7.526, 19.801], [3.066, 1.959, 23.845], [3.069, 7.21, 23.854], [5.53, 5.221, 14.254], [6.565, 5.839, 22.38], [1.561, 8.534, 17.973], [6.61, 10.032, 18.512], [5.462, 8.198, 14.39], [4.812, 4.727, 22.09], [6.561, 7.211, 23.848], [6.564, 1.959, 23.843], [1.06, 1.475, 17.823], [9.846, 5.952, 20.291], [4.811, 7.251, 21.894], [0.784, 1.215, 15.282], [4.812, 2.001, 21.889], [10.061, 1.958, 23.848], [1.314, 9.976, 22.088], [3.064, 0.59, 22.374], [1.311, 7.253, 21.899], [8.076, 8.677, 17.94], [8.413, 1.949, 19.749], [8.316, 8.503, 23.48], [8.198, 7.226, 16.386], [3.063, 9.652, 23.901], [1.311, 2.003, 21.891], [4.813, 3.251, 23.475], [10.066, 9.65, 23.904], [10.062, 7.208, 23.857], [1.136, 7.144, 16.583], [10.064, 5.841, 22.383], [1.457, 1.945, 19.771], [1.313, 3.254, 23.477], [6.566, 0.588, 22.373], [3.063, 5.842, 22.382], [1.644, 8.771, 20.057], [6.748, 8.643, 20.072], [9.894, 5.827, 15.67], [4.814, 8.968, 18.469], [6.494, 5.142, 18.199], [5.672, 0.361, 14.624], [3.08, 4.632, 17.69], [6.564, 4.4, 23.903], [6.695, 6.089, 20.09], [2.616, 3.436, 19.236], [10.264, 3.145, 19.812], [3.821, 10.485, 14.922], [10.064, 4.399, 23.905], [5.005, 7.452, 19.796], [3.062, 4.4, 23.905], [10.141, 8.598, 19.77], [10.126, 3.269, 16.654], [9.652, 3.743, 12.402], [2.817, 6.39, 12.012], [2.291, 3.319, 16.335], [8.539, 6.154, 18.089], [7.891, 3.742, 18.886], [7.552, 4.387, 16.124], [4.228, 8.301, 16.279], [6.228, 6.801, 13.75], [10.062, 10.079, 17.648], [2.982, 6.313, 16.487], [4.584, 5.673, 18.808], [5.94, 3.94, 15.37], [1.89, 10.235, 13.833], [8.41, 4.259, 11.281], [1.094, 5.489, 17.954], [9.211, 4.204, 15.471], [10.047, 2.241, 11.608], [5.116, 4.06, 16.935], [1.865, 8.293, 15.068], [10.112, 7.137, 13.225]]}, "structure_after_r2SCAN": {"cell_angstrom": [10.5, 10.5, 29.0], "elements": "O Si O O O O Si O O O Si O O Si O O Si Si Si O O Si O O O Si Si O Si O O O Si O O Si Si O O Si O Si O Si O O O O Si Si O O Si O O Si O O Si O O O O O O O Si O O O Si O O O Hf O O O O O Hf O O Hf O O Hf O O O Hf O O O Hf O O O Hf O Hf O O O O O O O O O O O Hf O O Hf Hf Hf O O Hf O O Hf Hf Hf Hf Hf Hf Hf O O O Hf Hf Hf O O O O O O Hf O O O Ge O O O O O La Ge La O O Ge La O O Ge O O O La", "tags": "0100100010110011011101001011001101001001100010000001001000010111011011111122122211121122122121122121112221121222221121222221212221111111211112121111111111111111111111", "positions_angstrom": [[7.891, 5.193, 6.234], [9.266, 1.418, 10.379], [6.822, 0.282, 7.964], [1.609, 0.13, 7.914], [1.857, 1.492, 10.18], [0.536, 1.276, 5.792], [8.693, 3.921, 6.898], [8.406, 7.182, 7.935], [3.635, 8.937, 11.857], [0.491, 7.145, 7.827], [8.431, 5.017, 9.83], [7.874, 1.935, 9.742], [2.058, 3.404, 5.284], [9.74, 7.282, 8.874], [9.631, 6.12, 9.993], [7.133, 8.974, 9.825], [4.563, 2.6, 8.172], [2.482, 7.865, 11.385], [3.227, 4.957, 11.216], [6.94, 5.583, 9.656], [5.439, 8.671, 7.667], [8.524, 9.061, 10.69], [3.94, 5.146, 5.145], [1.858, 6.798, 5.554], [2.774, 5.205, 9.664], [4.308, 0.776, 5.844], [5.757, 6.01, 10.649], [1.155, 8.437, 12.074], [6.03, 9.64, 8.817], [7.02, 7.79, 5.761], [5.851, 10.256, 12.538], [3.704, 1.02, 11.862], [7.302, 1.797, 8.23], [9.72, 8.69, 9.62], [4.41, 7.724, 5.399], [0.564, 7.515, 6.231], [0.918, 2.107, 16.281], [9.622, 7.086, 5.603], [4.414, 2.258, 5.095], [3.113, 2.177, 10.894], [8.927, 0.061, 11.148], [1.221, 1.483, 8.716], [6.127, 2.892, 8.27], [3.434, 6.524, 5.881], [4.844, 4.789, 11.209], [3.928, 3.719, 7.218], [5.436, 10.142, 5.486], [4.317, 1.161, 7.435], [8.194, 6.815, 6.355], [3.628, 3.622, 5.629], [8.135, 2.38, 6.946], [6.268, 6.797, 11.942], [0.884, 2.815, 6.213], [3.536, 6.479, 7.491], [10.147, 1.341, 9.029], [1.424, 10.497, 6.292], [8.848, 4.271, 8.459], [2.868, 0.084, 5.556], [5.616, 8.594, 6.05], [8.849, 3.22, 13.857], [0.703, 9.109, 5.974], [0.195, 4.965, 12.715], [2.686, 3.509, 11.725], [4.931, 10.203, 9.894], [10.112, 3.799, 6.125], [4.07, 2.589, 9.686], [3.34, 6.615, 9.06], [1.507, 2.741, 7.729], [4.787, 6.927, 9.737], [8.598, 8.158, 11.985], [4.646, 10.176, 11.5], [2.414, 7.775, 9.754], [8.106, 0.635, 17.921], [6.139, 9.921, 16.289], [9.963, 0.293, 22.204], [8.215, 9.676, 21.917], [9.763, 8.089, 15.906], [6.463, 9.354, 23.729], [8.214, 6.953, 21.725], [8.211, 1.703, 21.718], [9.825, 4.472, 18.615], [2.404, -0.079, 19.958], [6.168, 6.558, 16.891], [4.712, 8.207, 23.306], [9.992, 0.467, 20.025], [6.613, 0.577, 19.992], [1.212, 8.209, 23.31], [1.212, 4.43, 21.92], [5.852, 2.135, 14.607], [4.712, 9.677, 21.915], [8.212, 2.954, 23.304], [2.935, 7.183, 19.964], [8.213, 4.428, 21.918], [7.776, 6.621, 14.303], [8.345, 7.249, 19.654], [2.964, 1.662, 23.674], [2.967, 6.913, 23.682], [5.433, 5.034, 14.096], [6.462, 5.542, 22.209], [1.454, 8.315, 17.818], [6.504, 9.776, 18.395], [5.398, 8.024, 14.312], [4.71, 4.429, 21.918], [6.459, 6.914, 23.677], [6.462, 1.662, 23.672], [0.97, 1.225, 17.657], [9.741, 5.673, 20.132], [4.709, 6.954, 21.722], [0.619, 1.032, 15.126], [4.71, 1.703, 21.718], [9.959, 1.66, 23.677], [1.212, 9.678, 21.917], [2.962, 0.293, 22.203], [1.209, 6.956, 21.728], [7.981, 8.43, 17.824], [8.312, 1.699, 19.592], [8.214, 8.206, 23.308], [8.076, 7.002, 16.291], [2.961, 9.355, 23.73], [1.209, 1.705, 21.72], [4.711, 2.954, 23.304], [9.964, 9.353, 23.733], [9.96, 6.911, 23.686], [1.033, 6.911, 16.454], [9.962, 5.544, 22.212], [1.362, 1.69, 19.606], [1.211, 2.956, 23.306], [6.464, 0.291, 22.202], [2.961, 5.544, 22.21], [1.529, 8.51, 19.901], [6.639, 8.369, 19.938], [9.799, 5.614, 15.586], [4.705, 8.74, 18.343], [6.38, 4.876, 18.051], [5.624, 0.156, 14.536], [2.96, 4.409, 17.536], [6.462, 4.102, 23.732], [6.59, 5.816, 19.934], [2.502, 3.186, 19.064], [10.166, 2.884, 19.652], [3.769, 10.316, 14.824], [9.962, 4.101, 23.734], [4.899, 7.184, 19.635], [2.96, 4.102, 23.734], [10.035, 8.317, 19.622], [10.007, 3.052, 16.556], [9.607, 3.725, 12.336], [2.809, 6.348, 11.982], [2.161, 3.107, 16.168], [8.43, 5.886, 17.946], [7.786, 3.484, 18.732], [7.44, 4.192, 15.99], [4.093, 8.129, 16.166], [6.148, 6.626, 13.659], [9.948, 9.842, 17.514], [2.878, 6.117, 16.352], [4.465, 5.392, 18.677], [5.84, 3.745, 15.203], [1.818, 10.108, 13.744], [8.342, 4.267, 11.255], [0.997, 5.265, 17.816], [9.109, 4.006, 15.371], [10.074, 2.281, 11.497], [4.993, 3.837, 16.754], [1.715, 8.093, 14.911], [10.055, 7.088, 13.253]]}, "run_times": ["melt and quench of 2 cells with the learned potential PET-MAD, 64 runs (166 atoms): 2,904 to 7,029 s each on 4 vCPUs (AMD EPYC, Intel Xeon).", "r²SCAN relaxation, 128 runs (166 atoms): 100 to 1,535 s each on 16 vCPUs (AMD EPYC, Intel Xeon).", "HSE06 single point, 4 runs (166 atoms): 404 to 807 s each on 16 vCPUs (AMD EPYC, Intel Xeon)."]}